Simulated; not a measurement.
{"formula": "Sc5FeZn4", "space_group": "P4/mmm", "property": "magnetic moments under pressure", "method": {"name": "r²SCAN, from cells of slightly less and more volume with the shape and atoms relaxed, at 0 K", "program": "dft", "known_error": "In our tests of r²SCAN on three strongly magnetic metals, the net moment's fall with pressure was within 12% of the measured one in two of them, but three times too small in YFe₂, and in 29 crystals whose d ln m/d ln V was 1 or more, another meta-GGA found no magnetic order in half, and typically differed by a factor of two in the rest."}, "notes": ["The remaining notes are on the crystal's structure and ground state.", "r²SCAN puts the magnetic metals Cr, Fe and Co too low in energy beside many of their compounds, so one that has been made can seem unstable, most of all where that element is among its competing phases.", "r²SCAN can give a metal moments that are too large, or that the real one lacks, and can choose the wrong order."], "structure": {"cell": {"a": 3.3, "c": 16.634}, "sites": [["Sc", "1a", 0, 0, 0], ["Sc", "2g", 0, 0, 0.202], ["Sc", "2g", 0, 0, 0.4075], ["Fe", "1d", 0.5, 0.5, 0.5], ["Zn", "2h", 0.5, 0.5, 0.1007], ["Zn", "2h", 0.5, 0.5, 0.3041]], "relaxed_in": "r²SCAN", "starting_structure": "a calculated one from the Alexandria database"}, "values": {"log_moment_slope_with_log_volume": 1.37, "hydrostatic_bulk_modulus_GPa": 80.0}, "ground_state": {"method": "r²SCAN", "program": "dft", "energy_above_hull_meV_per_atom": 41, "magnetic_order": "antiferromagnetic"}, "notes_on_the_results": {"notes": ["With 2% less and more volume (steps of 0.02 in ln V), and the shape and atoms relaxed, in the same magnetic order, the pressure changes by +1.66 and −1.54 GPa, which is a bulk modulus of 80.0 GPa. Each 1% of volume changes a by 0.32% and c by 0.36%.", "The integral of the spin density's size, which is 0.41 μB per atom, changes by −2.86% when squeezed and by +2.61% when stretched, so d ln m/d ln V is 1.37."]}, "run_times": {"this_property": ["r²SCAN relaxation in a fixed cell, 5 runs (20 atoms, 242 k-points, spin-polarised): from 51 s (1 step) to 86 s (3 steps) on 16 vCPUs (AMD EPYC), summing to 5.5 min."]}}